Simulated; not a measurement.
{"formula": "TaCrNi", "space_group": "Amm2", "property": "Bader charges", "method": {"name": "r²SCAN, with Bader's analysis of the density", "program": "our DFT code", "known_error": "In our tests on over 100 crystals, our DFT code's and VASP's mean charges of an element differed by 0.01 e in the median, and by about 0.3 e at most, in perchlorates, where our DFT code's match a calculation with all the electrons."}, "notes": ["Sites are numbered by element in the order of the structure's list, and are given only where an element's atoms differ by 0.05 e or more.", "A Bader charge is not an oxidation state: in a salt it's usually smaller, and in an alloy it also counts how the atoms share the space.", "Our own script averages the atoms' charges, and gives any maximum of the density on a bond between two like atoms of a non-metal or metalloid to those atoms.", "Electrons between the atoms, as in an electride, count as an atom's unless the density has a maximum there.", "The values leave out spin–orbit coupling.", "The remaining notes are on the crystal's structure and ground state.", "r²SCAN puts the magnetic metals Cr, Fe and Co too low in energy beside many of their compounds, so one that has been made can seem unstable, most of all where that element is among its competing phases.", "r²SCAN can give a metal moments that are too large, or that the real one lacks, and can choose the wrong order."], "caution": "The crystal's structure or ground state is in some doubt; see the notes after the results.", "structure": {"cell": {"a": 7.929, "b": 4.808, "c": 8.445}, "sites": [["Ta", "4c", 0.1882, 0, 0], ["Ta", "4c", 0.3159, 0, 0.3305], ["Cr", "4c", 0.2559, 0, 0.6644], ["Cr", "4d", 0, 0.2438, 0.2515], ["Ni", "2a", 0, 0, 0.4982], ["Ni", "2b", 0.5, 0, 0.8343], ["Ni", "4e", 0.5, 0.2452, 0.0797]], "relaxed_in": "r²SCAN", "starting_structure": "a calculated one from the Materials Project"}, "values": {"mean_charges_e": {"Ta": 0.76, "Cr": 0.04, "Ni": -0.79}, "charges_of_unlike_sites_e": {"Cr1": 0.1, "Cr2": -0.03, "Ni1": -1.07, "Ni2": -0.71, "Ni3": -0.7}, "mean_basin_volumes_Å3": {"Ta": 15.4, "Cr": 11.9, "Ni": 12.9}}, "ground_state": {"method": "r²SCAN", "program": "our DFT code", "energy_above_hull_meV_per_atom": 116, "magnetic_order": "ferrimagnetic", "kind_of_order_is_decided_in_this_method": false}, "notes_on_the_results": {"notes": ["The remaining notes are on the crystal's structure and ground state.", "The magnetic order is undecided, since the lowest states are too close to rank with confidence.", "In its magnetic order, a distortion shifts atoms by up to 0.06 Å, which is averaged out in the structure that is given."]}, "run_times": {"this_property": ["Our DFT code, r²SCAN single point with Bader charges (12 atoms, 768 k-points, spin-polarised): 4.5 min on 16 vCPUs (AMD EPYC)."]}}